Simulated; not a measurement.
{"formula": "TiO2", "space_group": "Pbcn", "property": "point defect", "of": {"defect": "Al on Ti's site"}, "method": {"name": "DD-RSH-CAM supercell at one k-point, with the atoms held where r²SCAN left them after a search in PBEsol, and corrected for its size", "program": "VASP 6.6.1, with our DFT code for the band gap and the permittivities, and pydefect 0.10.1 for the correction", "known_error": "Four deep acceptors' levels were 0.4 to 1.2 eV deeper than measured."}, "notes": ["Charges from +1 to −1 were calculated, in a supercell of 96 atoms whose images lie 10.6 Å apart. There, at one mean-value k-point, away from Γ, VASP relaxed nine defect structures with PBEsol, and then, with r²SCAN, the best at each charge that the defect held. A relaxation stops, often at its first step in the second functional, once it is predicted to gain under 4 meV more in the first or 8 meV in the second, and that gain is counted. One that runs out of steps may have up to 50 meV left. The size correction (after Kumagai and Oba) uses a static permittivity of 31 to 88 by axis.", "VASP then ran DD-RSH-CAM on three of the defect's structures and on the perfect cell, with the atoms held. Those are the states that were stable in r²SCAN or might become so, and the hybrid hasn't tested any other charge. The valence-band top is the perfect cell's highest level, moved by r²SCAN's step from its k-point to the true top, and the gap of 4.9 eV is DD-RSH-CAM's by our DFT code. DD-RSH-CAM's share of exact exchange falls from 100% at short range to 15% at long range, which is the inverse of the crystal's electronic permittivity, and is half way between at 0.3 Å. Where a band edge is made of d levels whose shell isn't full, DD-RSH-CAM's gap can be far too wide: by 1 to 3 eV in the monoxides from MnO to NiO (Liu et al., 2020, J. Phys.: Condens. Matter 32, 015502). In our tests it is 0.7 eV too wide in TiO₂, whose shell is empty, and in LiCoO₂, whose cobalt has no moment, it is 6.5 eV where HSE06 gives 4.2.", "This Al has no valence electron left to give once the defect's charge is −1, so at +1 the further holes are on the host's atoms. Only the nearest neighbours are listed, so longer bonds may be left out.", "The remaining notes are on the crystal's structure and ground state.", "A real form can lie above another if it is made at high pressure or temperature. DFT can also misrank two forms, as r²SCAN puts rutile above anatase, and hcp Co above bcc.", "In a wide-gap oxide of Ti, V, Nb, Ta, Mo or W, the gap in r²SCAN is typically 0 to 15% below the measured edge of absorption, by our tests."], "caution": "Some of these results are doubtful; see the notes after them.", "values": {"host_band_gap_eV": 4.88, "stable_charges": [1, 0, -1], "transition_levels": [{"charges": "+1/0", "above_valence_band_eV": 0.85, "below_conduction_band_eV": 4.03}, {"charges": "0/-1", "above_valence_band_eV": 1.46, "below_conduction_band_eV": 3.42}]}, "structure": {"cell": {"a": 4.545, "b": 5.513, "c": 4.894}, "sites": [["Ti", "4c", 0, 0.1757, 0.25], ["O", "8d", 0.2289, 0.1182, 0.5808]], "relaxed_in": "r²SCAN", "starting_structure": "a measured one from the Crystallography Open Database"}, "ground_state": {"method": "r²SCAN", "program": "our DFT code", "energy_above_hull_meV_per_atom": 8, "magnetic_order": "none"}, "notes_on_the_results": {"notes": ["As the Fermi level rises through the gap, the defect's charge goes from +1 to 0, then −1. (+1/0) lies 0.85 eV above the valence-band top and 4.03 eV below the conduction-band bottom. (0/−1) lies 1.46 eV above the valence-band top and 3.42 eV below the conduction-band bottom.", "Counting from the valence-band top, the study from r²SCAN's energies, in HSE06's gap of 4.2 eV, has (+1/0) unsettled at 0.40 eV; (0/−1) at 0.69 eV. That puts (0/−1) 3.50 eV below HSE06's conduction-band bottom. That study's energy at a charge of 0 isn't plain r²SCAN's, whose self-interaction tends to spread a carrier. The trapped hole's energy is taken from its orbital, as calculated in the same structure without that carrier.", "At a charge of −1, it has 6 O at 1.90 to 1.98 Å, where Ti had 6 O at 1.87 to 2.10 Å. At a charge of 0, with one unpaired electron and 75% of the atoms' spin on one O, it has 6 O at 1.88 to 1.97 Å, where Ti had 6 O at 1.87 to 2.10 Å. At a charge of +1, it has 6 O at 1.80 to 2.07 Å, where Ti had 6 O at 1.87 to 2.10 Å, and lies 0.3 Å off the site, and one O atom has moved 0.8 Å off its site, and two O have formed a bond of 1.53 Å.", "At a charge of +1, DD-RSH-CAM leaves a force of 1.1 eV/Å, net of any in the perfect cell, on an atom, so that state might gain up to some tenths of an eV by relaxing. With self-interaction taken out, the study in r²SCAN traps a hole 0.69 eV from the valence-band top, at a charge of 0. Methods can differ by half an eV or more on such a carrier, even on one structure.", "In the study in r²SCAN, the last hole at a charge of +1 is bound hardly more deeply, if at all, than one that traps itself in the perfect crystal, which gains 0.31 eV with its self-interaction avoided. So it may belong or pass to the host, and that charge may not be stable.", "The remaining notes are on the crystal's structure and ground state.", "The crystal lies 8 meV per atom above another structure of this formula, a measured one (COD 7206075) in space group I4_1/amd."]}, "run_times": {"this_property": ["Our DFT code, r²SCAN DFPT permittivity and Born charges with their ground state (12 atoms, 72 k-points, further k-points of its own for the field's response): 8 s on 16 vCPUs (AMD EPYC).", "Our DFT code, RPA@r²SCAN dielectric matrix at one q-point with its ground state (12 atoms, 4 k-points, 1,101 empty bands, 150 eV screening cutoff): 17 s on 16 vCPUs (AMD EPYC).", "Our DFT code, DD-RSH-CAM single point (12 atoms, 54 k-points): 21 s on 16 vCPUs (AMD EPYC).", "Our DFT code, DD-RSH-CAM's screened stand-in single point with band energies (12 atoms, 54 k-points, bands at 4 k-points): 43 s on 16 vCPUs (AMD EPYC).", "Our DFT code, r²SCAN single point (12 atoms, 72 k-points): 7 s on 4 vCPUs (AMD EPYC).", "Our DFT code, HSE06 single point with band energies (12 atoms, 54 k-points, bands at 4 k-points): 35 s on 16 vCPUs (AMD EPYC).", "Our DFT code, r²SCAN single point with band energies (12 atoms, 192 k-points, bands at 4 k-points): 8 s on 4 vCPUs (AMD EPYC).", "Our DFT code, r²SCAN DFPT Γ-point phonons, permittivity and Born charges with their ground state (12 atoms, 72 k-points, further k-points of its own for the field's response): 19 s on 16 vCPUs (AMD EPYC).", "pydefect, finite-size charge corrections, 18 runs: 2 to 3 s each on 4 vCPUs (AMD EPYC), summing to 42 s.", "Its runs, timed or not, include those on the perfect crystal, and the semilocal search for the defect's structures."]}}